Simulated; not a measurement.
{"formula": "BiPO4", "space_group": "P3_121", "property": "effective masses", "method": {"name": "r²SCAN without spin–orbit coupling or phonons, as the bare bands' conductivity masses, averaged over each edge's carriers at 300 K", "program": "The DFT code and BoltzTraP2 26.3.1"}, "notes": ["A carrier's mass is the harmonic mean over directions.", "The distance to the next band is the least at one k-point, among the states within 0.1 eV of the edge.", "Spin–orbit coupling on its heavy atoms can change the masses markedly.", "The remaining notes are on the crystal's structure and ground state.", "A real form can lie above another if it is made at high pressure or temperature. DFT can also misrank two forms, as r²SCAN puts rutile above anatase, and hcp Co above bcc.", "With spin–orbit coupling a gap in r²SCAN is usually too narrow, so it needn't be nearer the real one than the gap without."], "caution": "Some of these results are doubtful; see the notes after them.", "values": {"electron_mass_mₑ": 1.2, "electron_masses_by_direction_mₑ": {"in the ab plane": 2.1, "along c": 0.65}, "electron_density_of_states_mass_mₑ": 2.1, "effective_density_of_conduction_states_at_300_K_per_cm3": 7.8e+19, "conduction_bottom_at": "H", "distance_to_the_next_conduction_band_eV": 0.18, "hole_mass_mₑ": 3.8, "hole_masses_by_direction_mₑ": {"in the ab plane": 3.8, "along c": 3.8}, "hole_density_of_states_mass_mₑ": 6.1, "effective_density_of_valence_states_at_300_K_per_cm3": 3.8e+20, "valence_top_at": "L", "distance_to_the_next_valence_band_eV": 0.0}, "structure": {"cell": {"a": 7.004, "c": 6.473}, "sites": [["Bi", "3a", 0.4847, 0, "1/3"], ["P", "3b", 0.4388, 0, "5/6"], ["O", "6c", 0.1231, 0.6237, 0.3268], ["O", "6c", 0.158, 0.3931, 0.0382]], "relaxed_in": "r²SCAN", "starting_structure": "a calculated one from the Materials Project"}, "ground_state": {"method": "r²SCAN", "program": "dft", "energy_above_hull_meV_per_atom": 10, "magnetic_order": "none"}, "notes_on_the_results": {"notes": ["The remaining notes are on the crystal's structure and ground state.", "The crystal lies 10 meV per atom above another structure of this formula, one from the Materials Project in space group P2_1/c.", "Without spin–orbit coupling, a wide gap in r²SCAN of an oxide of Bi is typically within about 10% of the measured edge of absorption."], "on_the_method": {"known_error": "We have no test on bands as narrow as its holes', whose masses depend strongly on the functional, and whose real carriers often hop as small polarons."}}, "run_times": {"this_property": ["r²SCAN single point with band energies, 2 runs (18 atoms, 48 k-points): 18 s (bands at 27 k-points) and 21 s (bands at 36 k-points) on 4 vCPUs (AMD EPYC).", "r²SCAN single point with band energies, 4 runs (18 atoms, 48 k-points): from 19 s (bands at 320 k-points) to 35 s (bands at 258 k-points) on 16 vCPUs, summing to 1.9 min.", "BoltzTraP2, band interpolation and Boltzmann transport (18 atoms, 8 bands, 456 irreducible k-points): 15 s on 4 vCPUs (AMD EPYC).", "Together these used 33 vCPU-minutes."]}}